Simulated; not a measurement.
{"material": "amorphous Tm₀.₉Hf₀.₁O₁.₅₅ on 4H-SiC", "family": "amorphous insulators on GaN and silicon carbide", "design": {"channel": "4H-SiC", "host": "Tm", "guest": "Hf", "share": 0.1, "nitrogen": 0}, "what": "one periodic stack of amorphous Tm₀.₉Hf₀.₁O₁.₅₅ and 4H-SiC(0001), with two interfaces", "formula": "Hf4Tm32C120H24O68Si120", "method": "Quenched from the melt with the learned potential PET-MAD, and partly relaxed in r²SCAN (our DFT code) with the channel's inner planes held. The barriers use this stack's line-up, HSE06 edges for the channel, and dielectric-dependent PBE0 edges for the vibrating glass. The channel is two mirrored halves, whose backs are capped with hydrogen and face each other across a gap.", "check_against_measurements": {"summary": "Barriers for holes were compared with 18 photoemission values from three groups, mostly of simple oxides on GaN. A change of insulator within one group's values was 0.63 eV off, against 1.03 eV for predicting no change, but among the metal oxides alone it was hardly better than predicting no change. Barriers for electrons failed the same check (1.6 eV off, no better than no change), and oxynitrides, the interface's own dipole and the other properties are unchecked.", "properties": {"barrier for holes": {"bar": "missed, with an error in a change of 0.63 eV, where 0.5 was allowed and predicting no change gives 1.03", "least_change_taken_as_resolved": "0.65 eV"}}, "failed": {"barrier for electrons": "an error in a change of 1.63 eV, against a bar of 0.50 and 1.60 for predicting no change"}}, "known_limit": "Against 12 measured cases on GaN and SiC, ten of this method's conduction edges were within about 0.8 eV, as often high as low. MgO's was about 3 eV too low, and that of an oxide of Al and Ti 1.5 eV too high. So a change in the barrier for electrons between insulators was no better than predicting none. Where our DFT code holds a lanthanide's 4f shell in the core, it uses pslibrary's PAW files with an added f projector. That projector was set by agreement with VASP, so a repeat in VASP isn't wholly independent.", "caveats": ["The learned potential treated Tm as Lu. DFT has Tm with its 4f shell in the core, so the edges leave out any 4f levels.", "By our own rule, a cell is partly crystallised if its cations' strongest Bragg peak is over half a perfect crystal's. Glassy ones have 0.15 to 0.4 of it, and some lie between.", "The hybrid's gaps of these glasses can miss those of real films by about 2 eV either way. Silica's is 9.9 eV against a measured 8.9 (Afanas'ev and Stesmans, 2000), and MgO's barriers on GaN are 2.3 eV for holes and 0.1 for electrons, against a measured 1.2 and 2.8 (Supardan and colleagues, 2019)."], "quench_ps": 13.8, "partly_crystallised": false, "strongest_bragg_peak_of_the_cations": 0.381, "barriers_ev": {"electrons": -0.105, "holes": 2.835}, "r2scan_gap_at_one_k_point_ev": 2.177, "largest_force_left_ev_angstrom": 0.069, "structure_from_learned_potential": {"lattice_angstrom": [[9.228, 5.328, 0.0], [-9.228, 5.328, 0.0], [0.0, 0.0, 44.602]], "sites_fractional": [["Si", 0.9961, 0.5012, 0.6156], ["Si", 0.1693, 0.8396, 0.6158], ["Si", 0.0012, 0.0059, 0.6144], ["Si", 0.1613, 0.3343, 0.6146], ["Si", 0.3353, 0.6661, 0.6162], ["Si", 0.3375, 0.169, 0.6124], ["Si", 0.4962, 0.4961, 0.614], ["Si", 0.6663, 0.8332, 0.6145], ["Si", 0.5035, 0.0035, 0.6139], ["Si", 0.6662, 0.3377, 0.6147], ["Si", 0.8364, 0.6734, 0.6153], ["Si", 0.8296, 0.1665, 0.6132], ["C", 0.1672, 0.669, 0.6026], ["C", 0.3348, 0.0002, 0.6001], ["C", 0.1685, 0.1709, 0.6002], ["C", 0.3308, 0.4998, 0.6005], ["C", 0.4999, 0.8336, 0.6008], ["C", 0.5009, 0.3354, 0.599], ["C", 0.6654, 0.6661, 0.6012], ["C", 0.8317, 1.0, 0.6001], ["C", 0.666, 0.1701, 0.5996], ["C", 0.8342, 0.505, 0.6006], ["C", 0.0031, 0.8382, 0.6007], ["C", 0.997, 0.3354, 0.6004], ["Si", 0.1667, 0.6671, 0.559], ["Si", 0.3333, 0.9995, 0.5578], ["Si", 0.1669, 0.1676, 0.558], ["Si", 0.3327, 0.4999, 0.5582], ["Si", 0.4998, 0.8331, 0.5583], ["Si", 0.5004, 0.334, 0.5575], ["Si", 0.6665, 0.6664, 0.5583], ["Si", 0.8328, 0.9996, 0.5579], ["Si", 0.6664, 0.1674, 0.5578], ["Si", 0.8336, 0.501, 0.5583], ["Si", 0.0007, 0.834, 0.5583], ["Si", 0.9995, 0.334, 0.558], ["C", 0.1667, 0.5, 0.544], ["C", 0.3333, 0.8333, 0.544], ["C", 0.1667, 1.0, 0.544], ["C", 0.3333, 0.3333, 0.544], ["C", 0.5, 0.6667, 0.544], ["C", 0.5, 0.1667, 0.544], ["C", 0.6667, 0.5, 0.544], ["C", 0.8333, 0.8333, 0.544], ["C", 0.6667, 1.0, 0.544], ["C", 0.8333, 0.3333, 0.544], ["C", 0.0, 0.6667, 0.544], ["C", 0.0, 0.1667, 0.544], ["Si", 0.1667, 0.5, 0.5015], ["Si", 0.3333, 0.8333, 0.5015], ["Si", 0.1667, 1.0, 0.5015], ["Si", 0.3333, 0.3333, 0.5015], ["Si", 0.5, 0.6667, 0.5015], ["Si", 0.5, 0.1667, 0.5015], ["Si", 0.6667, 0.5, 0.5015], ["Si", 0.8333, 0.8333, 0.5015], ["Si", 0.6667, 1.0, 0.5015], ["Si", 0.8333, 0.3333, 0.5015], ["Si", 0.0, 0.6667, 0.5015], ["Si", 0.0, 0.1667, 0.5015], ["C", 0.1667, 0.6667, 0.4874], ["C", 0.3333, 0.0, 0.4874], ["C", 0.1667, 0.1667, 0.4874], ["C", 0.3333, 0.5, 0.4874], ["C", 0.5, 0.8333, 0.4874], ["C", 0.5, 0.3333, 0.4874], ["C", 0.6667, 0.6667, 0.4874], ["C", 0.8333, 0.0, 0.4874], ["C", 0.6667, 0.1667, 0.4874], ["C", 0.8333, 0.5, 0.4874], ["C", 0.0, 0.8333, 0.4874], ["C", 0.0, 0.3333, 0.4874], ["Si", 0.1667, 0.6667, 0.445], ["Si", 0.3333, 0.0, 0.445], ["Si", 0.1667, 0.1667, 0.445], ["Si", 0.3333, 0.5, 0.445], ["Si", 0.5, 0.8333, 0.445], ["Si", 0.5, 0.3333, 0.445], ["Si", 0.6667, 0.6667, 0.445], ["Si", 0.8333, 0.0, 0.445], ["Si", 0.6667, 0.1667, 0.445], ["Si", 0.8333, 0.5, 0.445], ["Si", 0.0, 0.8333, 0.445], ["Si", 0.0, 0.3333, 0.445], ["C", 1.0, 0.5, 0.4311], ["C", 0.1667, 0.8333, 0.4311], ["C", 0.0, 0.0, 0.4311], ["C", 0.1667, 0.3333, 0.4311], ["C", 0.3333, 0.6667, 0.4311], ["C", 0.3333, 0.1667, 0.4311], ["C", 0.5, 0.5, 0.4311], ["C", 0.6667, 0.8333, 0.4311], ["C", 0.5, 1.0, 0.4311], ["C", 0.6667, 0.3333, 0.4311], ["C", 0.8333, 0.6667, 0.4311], ["C", 0.8333, 0.1667, 0.4311], ["Si", 1.0, 0.5, 0.3886], ["Si", 0.1667, 0.8333, 0.3886], ["Si", 0.0, 0.0, 0.3886], ["Si", 0.1667, 0.3333, 0.3886], ["Si", 0.3333, 0.6667, 0.3886], ["Si", 0.3333, 0.1667, 0.3886], ["Si", 0.5, 0.5, 0.3886], ["Si", 0.6667, 0.8333, 0.3886], ["Si", 0.5, 1.0, 0.3886], ["Si", 0.6667, 0.3333, 0.3886], ["Si", 0.8333, 0.6667, 0.3886], ["Si", 0.8333, 0.1667, 0.3886], ["C", 0.1667, 0.6667, 0.3745], ["C", 0.3333, 0.0, 0.3745], ["C", 0.1667, 0.1667, 0.3745], ["C", 0.3333, 0.5, 0.3745], ["C", 0.5, 0.8333, 0.3745], ["C", 0.5, 0.3333, 0.3745], ["C", 0.6667, 0.6667, 0.3745], ["C", 0.8333, 0.0, 0.3745], ["C", 0.6667, 0.1667, 0.3745], ["C", 0.8333, 0.5, 0.3745], ["C", 0.0, 0.8333, 0.3745], ["C", 0.0, 0.3333, 0.3745], ["H", 0.1667, 0.6667, 0.3505], ["H", 0.3333, 0.0, 0.3505], ["H", 0.1667, 0.1667, 0.3505], ["H", 0.3333, 0.5, 0.3505], ["H", 0.5, 0.8333, 0.3505], ["H", 0.5, 0.3333, 0.3505], ["H", 0.6667, 0.6667, 0.3505], ["H", 0.8333, 0.0, 0.3505], ["H", 0.6667, 0.1667, 0.3505], ["H", 0.8333, 0.5, 0.3505], ["H", 0.0, 0.8333, 0.3505], ["H", 0.0, 0.3333, 0.3505], ["Si", 0.9987, 0.5033, 0.0018], ["Si", 0.1644, 0.8355, 0.9995], ["Si", 0.0016, 0.0043, 0.0009], ["Si", 0.1638, 0.3374, 0.9995], ["Si", 0.3408, 0.6684, 0.0008], ["Si", 0.3326, 0.1717, 0.9983], ["Si", 0.5003, 0.5016, 0.9997], ["Si", 0.6684, 0.8397, 0.9996], ["Si", 0.4947, 0.9993, 0.9998], ["Si", 0.6665, 0.332, 0.9994], ["Si", 0.8278, 0.6655, 0.9996], ["Si", 0.8316, 0.1699, 0.9991], ["C", 0.1708, 0.6707, 0.0134], ["C", 0.3294, 0.0029, 0.0132], ["C", 0.1676, 0.1713, 0.014], ["C", 0.3335, 0.4998, 0.0142], ["C", 0.5015, 0.8363, 0.0146], ["C", 0.5005, 0.3347, 0.0133], ["C", 0.6646, 0.6699, 0.0138], ["C", 0.8345, 0.0045, 0.0136], ["C", 0.6642, 0.1658, 0.014], ["C", 0.8304, 0.5009, 0.0144], ["C", 0.9974, 0.8332, 0.0138], ["C", 0.9975, 0.3352, 0.0143], ["Si", 0.1679, 0.6678, 0.0563], ["Si", 0.3324, 0.0008, 0.056], ["Si", 0.1673, 0.1677, 0.0562], ["Si", 0.3334, 0.4997, 0.0565], ["Si", 0.5005, 0.8339, 0.0566], ["Si", 0.5, 0.3333, 0.056], ["Si", 0.6662, 0.6673, 0.0562], ["Si", 0.8333, 0.0009, 0.0563], ["Si", 0.6664, 0.1665, 0.0562], ["Si", 0.8323, 0.4999, 0.0565], ["Si", 0.9995, 0.8331, 0.0563], ["Si", 0.9993, 0.3331, 0.0565], ["C", 0.1667, 0.5, 0.0704], ["C", 0.3333, 0.8333, 0.0704], ["C", 0.1667, 1.0, 0.0704], ["C", 0.3333, 0.3333, 0.0704], ["C", 0.5, 0.6667, 0.0704], ["C", 0.5, 0.1667, 0.0704], ["C", 0.6667, 0.5, 0.0704], ["C", 0.8333, 0.8333, 0.0704], ["C", 0.6667, 1.0, 0.0704], ["C", 0.8333, 0.3333, 0.0704], ["C", 0.0, 0.6667, 0.0704], ["C", 0.0, 0.1667, 0.0704], ["Si", 0.1667, 0.5, 0.1129], ["Si", 0.3333, 0.8333, 0.1129], ["Si", 0.1667, 1.0, 0.1129], ["Si", 0.3333, 0.3333, 0.1129], ["Si", 0.5, 0.6667, 0.1129], ["Si", 0.5, 0.1667, 0.1129], ["Si", 0.6667, 0.5, 0.1129], ["Si", 0.8333, 0.8333, 0.1129], ["Si", 0.6667, 1.0, 0.1129], ["Si", 0.8333, 0.3333, 0.1129], ["Si", 0.0, 0.6667, 0.1129], ["Si", 0.0, 0.1667, 0.1129], ["C", 0.1667, 0.6667, 0.127], ["C", 0.3333, 0.0, 0.127], ["C", 0.1667, 0.1667, 0.127], ["C", 0.3333, 0.5, 0.127], ["C", 0.5, 0.8333, 0.127], ["C", 0.5, 0.3333, 0.127], ["C", 0.6667, 0.6667, 0.127], ["C", 0.8333, 0.0, 0.127], ["C", 0.6667, 0.1667, 0.127], ["C", 0.8333, 0.5, 0.127], ["C", 0.0, 0.8333, 0.127], ["C", 0.0, 0.3333, 0.127], ["Si", 0.1667, 0.6667, 0.1694], ["Si", 0.3333, 0.0, 0.1694], ["Si", 0.1667, 0.1667, 0.1694], ["Si", 0.3333, 0.5, 0.1694], ["Si", 0.5, 0.8333, 0.1694], ["Si", 0.5, 0.3333, 0.1694], ["Si", 0.6667, 0.6667, 0.1694], ["Si", 0.8333, 0.0, 0.1694], ["Si", 0.6667, 0.1667, 0.1694], ["Si", 0.8333, 0.5, 0.1694], ["Si", 0.0, 0.8333, 0.1694], ["Si", 0.0, 0.3333, 0.1694], ["C", 1.0, 0.5, 0.1833], ["C", 0.1667, 0.8333, 0.1833], ["C", 0.0, 0.0, 0.1833], ["C", 0.1667, 0.3333, 0.1833], ["C", 0.3333, 0.6667, 0.1833], ["C", 0.3333, 0.1667, 0.1833], ["C", 0.5, 0.5, 0.1833], ["C", 0.6667, 0.8333, 0.1833], ["C", 0.5, 1.0, 0.1833], ["C", 0.6667, 0.3333, 0.1833], ["C", 0.8333, 0.6667, 0.1833], ["C", 0.8333, 0.1667, 0.1833], ["Si", 1.0, 0.5, 0.2258], ["Si", 0.1667, 0.8333, 0.2258], ["Si", 0.0, 0.0, 0.2258], ["Si", 0.1667, 0.3333, 0.2258], ["Si", 0.3333, 0.6667, 0.2258], ["Si", 0.3333, 0.1667, 0.2258], ["Si", 0.5, 0.5, 0.2258], ["Si", 0.6667, 0.8333, 0.2258], ["Si", 0.5, 1.0, 0.2258], ["Si", 0.6667, 0.3333, 0.2258], ["Si", 0.8333, 0.6667, 0.2258], ["Si", 0.8333, 0.1667, 0.2258], ["C", 0.1667, 0.6667, 0.2399], ["C", 0.3333, 0.0, 0.2399], ["C", 0.1667, 0.1667, 0.2399], ["C", 0.3333, 0.5, 0.2399], ["C", 0.5, 0.8333, 0.2399], ["C", 0.5, 0.3333, 0.2399], ["C", 0.6667, 0.6667, 0.2399], ["C", 0.8333, 0.0, 0.2399], ["C", 0.6667, 0.1667, 0.2399], ["C", 0.8333, 0.5, 0.2399], ["C", 0.0, 0.8333, 0.2399], ["C", 0.0, 0.3333, 0.2399], ["H", 0.1667, 0.6667, 0.2639], ["H", 0.3333, 0.0, 0.2639], ["H", 0.1667, 0.1667, 0.2639], ["H", 0.3333, 0.5, 0.2639], ["H", 0.5, 0.8333, 0.2639], ["H", 0.5, 0.3333, 0.2639], ["H", 0.6667, 0.6667, 0.2639], ["H", 0.8333, 0.0, 0.2639], ["H", 0.6667, 0.1667, 0.2639], ["H", 0.8333, 0.5, 0.2639], ["H", 0.0, 0.8333, 0.2639], ["H", 0.0, 0.3333, 0.2639], ["Tm", 0.2223, 0.8634, 0.8053], ["O", 0.3763, 0.4532, 0.7117], ["O", 0.6726, 0.0744, 0.7586], ["Tm", 0.0499, 0.9102, 0.8651], ["Tm", 0.3786, 0.0341, 0.683], ["Tm", 0.6723, 0.9947, 0.6799], ["Tm", 0.7886, 0.7736, 0.8076], ["O", 0.3534, 0.1715, 0.6487], ["O", 0.682, 0.0422, 0.8449], ["O", 0.6696, 0.3273, 0.9626], ["O", 0.5805, 0.5765, 0.7998], ["O", 0.3668, 0.8407, 0.7023], ["O", 0.8742, 0.4944, 0.8522], ["O", 0.5282, 0.0852, 0.8941], ["O", 0.76, 0.7409, 0.7588], ["O", 0.0118, 0.0088, 0.9643], ["Tm", 0.0153, 0.8877, 0.6831], ["Tm", 0.456, 0.8823, 0.8704], ["O", 0.9995, 0.5124, 0.9656], ["O", 0.3574, 0.6642, 0.9637], ["O", 0.5789, 0.4097, 0.8532], ["Tm", 0.8729, 0.3634, 0.9324], ["O", 0.8184, 0.6652, 0.9631], ["Tm", 0.964, 0.7243, 0.7498], ["O", 0.8106, 0.767, 0.8564], ["Hf", 0.7397, 0.1115, 0.8022], ["Tm", 0.9475, 0.3086, 0.6841], ["O", 0.9963, 0.6888, 0.7033], ["Tm", 0.7852, 0.5103, 0.6827], ["O", 0.9893, 0.4985, 0.653], ["Tm", 0.4401, 0.9009, 0.7473], ["O", 0.6228, 0.8746, 0.9016], ["O", 0.3335, 0.1882, 0.9611], ["O", 0.2084, 0.8701, 0.7565], ["Tm", 0.8281, 0.0119, 0.8771], ["O", 0.4219, 0.6632, 0.8551], ["Tm", 0.3633, 0.6295, 0.8097], ["O", 0.148, 0.2259, 0.7598], ["O", 0.2215, 0.866, 0.8536], ["Tm", 0.2167, 0.4306, 0.7413], ["O", 0.4581, 0.1027, 0.7297], ["O", 0.3311, 0.3153, 0.9043], ["Hf", 0.7625, 0.5739, 0.8772], ["O", 0.9407, 0.2791, 0.8046], ["Tm", 0.2533, 0.0966, 0.7484], ["Tm", 0.1097, 0.6314, 0.87], ["Tm", 0.2923, 0.2924, 0.6759], ["O", 0.5085, 0.3554, 0.7597], ["O", 0.0035, 0.0166, 0.6502], ["Tm", 0.5246, 0.3571, 0.9323], ["O", 0.6595, 0.8284, 0.652], ["O", 0.1551, 0.3405, 0.9633], ["O", 0.5155, 0.0107, 0.6508], ["O", 0.85, 0.4957, 0.7625], ["Tm", 0.638, 0.0371, 0.9325], ["O", 0.669, 0.2623, 0.8061], ["O", 0.8216, 0.189, 0.8982], ["O", 0.9734, 0.7156, 0.8953], ["O", 0.8197, 0.1586, 0.6496], ["Tm", 0.691, 0.2472, 0.8682], ["O", 0.1504, 0.6093, 0.8175], ["Tm", 0.4152, 0.4628, 0.8684], ["O", 0.2773, 0.1089, 0.7996], ["Tm", 0.4831, 0.3329, 0.8083], ["Tm", 0.977, 0.8275, 0.9382], ["O", 0.6659, 0.3489, 0.6504], ["O", 0.1507, 0.8258, 0.9619], ["O", 0.3041, 0.3802, 0.8245], ["Tm", 0.67, 0.2821, 0.7471], ["Hf", 0.8138, 0.9556, 0.7419], ["O", 0.2217, 0.0899, 0.6998], ["O", 0.1792, 0.8537, 0.6537], ["O", 0.0612, 0.4966, 0.9075], ["Tm", 0.175, 0.6674, 0.6821], ["Tm", 0.1086, 0.1974, 0.8075], ["O", 0.6238, 0.8372, 0.7181], ["O", 0.3419, 0.6596, 0.653], ["O", 0.8247, 0.1745, 0.9621], ["O", 0.114, 0.4801, 0.7092], ["O", 0.723, 0.3999, 0.9048], ["Tm", 0.5325, 0.6866, 0.9336], ["O", 0.6584, 0.578, 0.7092], ["O", 0.8465, 0.6913, 0.6518], ["O", 0.4808, 0.9871, 0.9639], ["Tm", 0.9205, 0.4774, 0.8059], ["O", 0.6685, 0.8513, 0.9626], ["O", 0.9774, 0.7544, 0.8017], ["Tm", 0.1888, 0.6628, 0.9399], ["O", 0.8652, 0.1014, 0.7083], ["O", 0.1461, 0.329, 0.6516], ["Hf", 0.5631, 0.5625, 0.751], ["O", 0.8301, 0.9836, 0.7886], ["O", 0.2994, 0.7522, 0.9007], ["Tm", 0.5249, 0.6459, 0.6829], ["O", 0.3972, 0.6067, 0.7613], ["O", 0.5979, 0.5711, 0.9026], ["O", 0.4221, 0.8548, 0.7975], ["O", 0.4792, 0.4813, 0.6509], ["O", 0.506, 0.5059, 0.9626], ["O", 0.9816, 0.9283, 0.7305], ["Tm", 0.1605, 0.1915, 0.9349], ["O", 0.9952, 0.0529, 0.843], ["O", 0.7748, 0.3235, 0.7056], ["O", 0.0082, 0.9996, 0.9043]]}, "structure_after_r2scan": {"lattice_angstrom": [[9.228, 5.328, 0.0], [-9.228, 5.328, 0.0], [0.0, 0.0, 44.602]], "sites_fractional": [["Si", 0.9965, 0.4972, 0.6156], ["Si", 0.1708, 0.836, 0.6157], ["Si", 0.003, 0.0034, 0.6146], ["Si", 0.1622, 0.3316, 0.6143], ["Si", 0.3369, 0.6627, 0.6157], ["Si", 0.3395, 0.1653, 0.6121], ["Si", 0.4962, 0.4921, 0.6138], ["Si", 0.6669, 0.8299, 0.6146], ["Si", 0.5054, 0.0007, 0.6136], ["Si", 0.6664, 0.334, 0.6143], ["Si", 0.8369, 0.6702, 0.6153], ["Si", 0.8297, 0.1624, 0.6131], ["C", 0.1679, 0.6655, 0.6028], ["C", 0.3358, 0.9967, 0.6], ["C", 0.17, 0.1684, 0.6004], ["C", 0.3315, 0.4968, 0.6003], ["C", 0.5011, 0.831, 0.6007], ["C", 0.5015, 0.3324, 0.5988], ["C", 0.6658, 0.6632, 0.6014], ["C", 0.833, 0.9969, 0.6003], ["C", 0.6673, 0.1676, 0.5995], ["C", 0.835, 0.5023, 0.6008], ["C", 0.004, 0.8356, 0.6011], ["C", 0.9971, 0.3319, 0.6006], ["Si", 0.1667, 0.6665, 0.5589], ["Si", 0.3335, 0.9989, 0.5578], ["Si", 0.1673, 0.1673, 0.558], ["Si", 0.3328, 0.4993, 0.5581], ["Si", 0.5001, 0.8327, 0.5582], ["Si", 0.5004, 0.3335, 0.5574], ["Si", 0.6664, 0.6658, 0.5584], ["Si", 0.8329, 0.9989, 0.558], ["Si", 0.6666, 0.167, 0.5577], ["Si", 0.8337, 0.5005, 0.5584], ["Si", 0.001, 0.8336, 0.5584], ["Si", 0.9993, 0.3333, 0.558], ["C", 0.1667, 0.5, 0.544], ["C", 0.3333, 0.8333, 0.544], ["C", 0.1667, 1.0, 0.544], ["C", 0.3333, 0.3333, 0.544], ["C", 0.5, 0.6667, 0.544], ["C", 0.5, 0.1667, 0.544], ["C", 0.6667, 0.5, 0.544], ["C", 0.8333, 0.8333, 0.544], ["C", 0.6667, 1.0, 0.544], ["C", 0.8333, 0.3333, 0.544], ["C", 0.0, 0.6667, 0.544], ["C", 0.0, 0.1667, 0.544], ["Si", 0.1667, 0.5, 0.5015], ["Si", 0.3333, 0.8333, 0.5015], ["Si", 0.1667, 1.0, 0.5015], ["Si", 0.3333, 0.3333, 0.5015], ["Si", 0.5, 0.6667, 0.5015], ["Si", 0.5, 0.1667, 0.5015], ["Si", 0.6667, 0.5, 0.5015], ["Si", 0.8333, 0.8333, 0.5015], ["Si", 0.6667, 1.0, 0.5015], ["Si", 0.8333, 0.3333, 0.5015], ["Si", 0.0, 0.6667, 0.5015], ["Si", 0.0, 0.1667, 0.5015], ["C", 0.1667, 0.6667, 0.4874], ["C", 0.3333, 0.0, 0.4874], ["C", 0.1667, 0.1667, 0.4874], ["C", 0.3333, 0.5, 0.4874], ["C", 0.5, 0.8333, 0.4874], ["C", 0.5, 0.3333, 0.4874], ["C", 0.6667, 0.6667, 0.4874], ["C", 0.8333, 0.0, 0.4874], ["C", 0.6667, 0.1667, 0.4874], ["C", 0.8333, 0.5, 0.4874], ["C", 0.0, 0.8333, 0.4874], ["C", 0.0, 0.3333, 0.4874], ["Si", 0.1667, 0.6667, 0.445], ["Si", 0.3333, 0.0, 0.445], ["Si", 0.1667, 0.1667, 0.445], ["Si", 0.3333, 0.5, 0.445], ["Si", 0.5, 0.8333, 0.445], ["Si", 0.5, 0.3333, 0.445], ["Si", 0.6667, 0.6667, 0.445], ["Si", 0.8333, 0.0, 0.445], ["Si", 0.6667, 0.1667, 0.445], ["Si", 0.8333, 0.5, 0.445], ["Si", 0.0, 0.8333, 0.445], ["Si", 0.0, 0.3333, 0.445], ["C", 1.0, 0.5, 0.4311], ["C", 0.1667, 0.8333, 0.4311], ["C", 0.0, 0.0, 0.4311], ["C", 0.1667, 0.3333, 0.4311], ["C", 0.3333, 0.6667, 0.4311], ["C", 0.3333, 0.1667, 0.4311], ["C", 0.5, 0.5, 0.4311], ["C", 0.6667, 0.8333, 0.4311], ["C", 0.5, 1.0, 0.4311], ["C", 0.6667, 0.3333, 0.4311], ["C", 0.8333, 0.6667, 0.4311], ["C", 0.8333, 0.1667, 0.4311], ["Si", 1.0, 0.5, 0.3886], ["Si", 0.1667, 0.8333, 0.3886], ["Si", 0.0, 0.0, 0.3886], ["Si", 0.1667, 0.3333, 0.3886], ["Si", 0.3333, 0.6667, 0.3886], ["Si", 0.3333, 0.1667, 0.3886], ["Si", 0.5, 0.5, 0.3886], ["Si", 0.6667, 0.8333, 0.3886], ["Si", 0.5, 1.0, 0.3886], ["Si", 0.6667, 0.3333, 0.3886], ["Si", 0.8333, 0.6667, 0.3886], ["Si", 0.8333, 0.1667, 0.3886], ["C", 0.1667, 0.6667, 0.3745], ["C", 0.3333, 0.0, 0.3745], ["C", 0.1667, 0.1667, 0.3745], ["C", 0.3333, 0.5, 0.3745], ["C", 0.5, 0.8333, 0.3745], ["C", 0.5, 0.3333, 0.3745], ["C", 0.6667, 0.6667, 0.3745], ["C", 0.8333, 0.0, 0.3745], ["C", 0.6667, 0.1667, 0.3745], ["C", 0.8333, 0.5, 0.3745], ["C", 0.0, 0.8333, 0.3745], ["C", 0.0, 0.3333, 0.3745], ["H", 0.1667, 0.6667, 0.3505], ["H", 0.3333, 0.0, 0.3505], ["H", 0.1667, 0.1667, 0.3505], ["H", 0.3333, 0.5, 0.3505], ["H", 0.5, 0.8333, 0.3505], ["H", 0.5, 0.3333, 0.3505], ["H", 0.6667, 0.6667, 0.3505], ["H", 0.8333, 0.0, 0.3505], ["H", 0.6667, 0.1667, 0.3505], ["H", 0.8333, 0.5, 0.3505], ["H", 0.0, 0.8333, 0.3505], ["H", 0.0, 0.3333, 0.3505], ["Si", 0.9994, 0.5027, 0.0017], ["Si", 0.164, 0.8344, 0.9997], ["Si", 0.0002, 0.0028, 0.0009], ["Si", 0.1629, 0.3351, 0.9994], ["Si", 0.3375, 0.6659, 0.0014], ["Si", 0.3334, 0.1701, 0.9988], ["Si", 0.4986, 0.5001, 0.9997], ["Si", 0.6646, 0.8357, 0.9993], ["Si", 0.4956, 0.9987, 0.9996], ["Si", 0.6691, 0.3316, 0.9999], ["Si", 0.8254, 0.6621, 0.0003], ["Si", 0.8306, 0.167, 0.9997], ["C", 0.1693, 0.6697, 0.0138], ["C", 0.3301, 0.0016, 0.0131], ["C", 0.1671, 0.1694, 0.0138], ["C", 0.3319, 0.4975, 0.0143], ["C", 0.4999, 0.8348, 0.0145], ["C", 0.5014, 0.3342, 0.0132], ["C", 0.6629, 0.668, 0.0139], ["C", 0.8323, 0.001, 0.0135], ["C", 0.6641, 0.1644, 0.0142], ["C", 0.8318, 0.5001, 0.0147], ["C", 0.9963, 0.832, 0.0136], ["C", 0.9971, 0.3337, 0.0141], ["Si", 0.1675, 0.6676, 0.0564], ["Si", 0.3326, 0.0004, 0.0559], ["Si", 0.1672, 0.1674, 0.0562], ["Si", 0.3331, 0.4991, 0.0564], ["Si", 0.5004, 0.8337, 0.0565], ["Si", 0.5002, 0.3333, 0.056], ["Si", 0.6657, 0.667, 0.0562], ["Si", 0.8327, 0.0, 0.0562], ["Si", 0.6662, 0.1661, 0.0563], ["Si", 0.8327, 0.4997, 0.0566], ["Si", 0.9993, 0.8329, 0.0562], ["Si", 0.9992, 0.3329, 0.0564], ["C", 0.1667, 0.5, 0.0704], ["C", 0.3333, 0.8333, 0.0704], ["C", 0.1667, 1.0, 0.0704], ["C", 0.3333, 0.3333, 0.0704], ["C", 0.5, 0.6667, 0.0704], ["C", 0.5, 0.1667, 0.0704], ["C", 0.6667, 0.5, 0.0704], ["C", 0.8333, 0.8333, 0.0704], ["C", 0.6667, 1.0, 0.0704], ["C", 0.8333, 0.3333, 0.0704], ["C", 0.0, 0.6667, 0.0704], ["C", 0.0, 0.1667, 0.0704], ["Si", 0.1667, 0.5, 0.1129], ["Si", 0.3333, 0.8333, 0.1129], ["Si", 0.1667, 1.0, 0.1129], ["Si", 0.3333, 0.3333, 0.1129], ["Si", 0.5, 0.6667, 0.1129], ["Si", 0.5, 0.1667, 0.1129], ["Si", 0.6667, 0.5, 0.1129], ["Si", 0.8333, 0.8333, 0.1129], ["Si", 0.6667, 1.0, 0.1129], ["Si", 0.8333, 0.3333, 0.1129], ["Si", 0.0, 0.6667, 0.1129], ["Si", 0.0, 0.1667, 0.1129], ["C", 0.1667, 0.6667, 0.127], ["C", 0.3333, 0.0, 0.127], ["C", 0.1667, 0.1667, 0.127], ["C", 0.3333, 0.5, 0.127], ["C", 0.5, 0.8333, 0.127], ["C", 0.5, 0.3333, 0.127], ["C", 0.6667, 0.6667, 0.127], ["C", 0.8333, 0.0, 0.127], ["C", 0.6667, 0.1667, 0.127], ["C", 0.8333, 0.5, 0.127], ["C", 0.0, 0.8333, 0.127], ["C", 0.0, 0.3333, 0.127], ["Si", 0.1667, 0.6667, 0.1694], ["Si", 0.3333, 0.0, 0.1694], ["Si", 0.1667, 0.1667, 0.1694], ["Si", 0.3333, 0.5, 0.1694], ["Si", 0.5, 0.8333, 0.1694], ["Si", 0.5, 0.3333, 0.1694], ["Si", 0.6667, 0.6667, 0.1694], ["Si", 0.8333, 0.0, 0.1694], ["Si", 0.6667, 0.1667, 0.1694], ["Si", 0.8333, 0.5, 0.1694], ["Si", 0.0, 0.8333, 0.1694], ["Si", 0.0, 0.3333, 0.1694], ["C", 1.0, 0.5, 0.1833], ["C", 0.1667, 0.8333, 0.1833], ["C", 0.0, 0.0, 0.1833], ["C", 0.1667, 0.3333, 0.1833], ["C", 0.3333, 0.6667, 0.1833], ["C", 0.3333, 0.1667, 0.1833], ["C", 0.5, 0.5, 0.1833], ["C", 0.6667, 0.8333, 0.1833], ["C", 0.5, 1.0, 0.1833], ["C", 0.6667, 0.3333, 0.1833], ["C", 0.8333, 0.6667, 0.1833], ["C", 0.8333, 0.1667, 0.1833], ["Si", 1.0, 0.5, 0.2258], ["Si", 0.1667, 0.8333, 0.2258], ["Si", 0.0, 0.0, 0.2258], ["Si", 0.1667, 0.3333, 0.2258], ["Si", 0.3333, 0.6667, 0.2258], ["Si", 0.3333, 0.1667, 0.2258], ["Si", 0.5, 0.5, 0.2258], ["Si", 0.6667, 0.8333, 0.2258], ["Si", 0.5, 1.0, 0.2258], ["Si", 0.6667, 0.3333, 0.2258], ["Si", 0.8333, 0.6667, 0.2258], ["Si", 0.8333, 0.1667, 0.2258], ["C", 0.1667, 0.6667, 0.2399], ["C", 0.3333, 0.0, 0.2399], ["C", 0.1667, 0.1667, 0.2399], ["C", 0.3333, 0.5, 0.2399], ["C", 0.5, 0.8333, 0.2399], ["C", 0.5, 0.3333, 0.2399], ["C", 0.6667, 0.6667, 0.2399], ["C", 0.8333, 0.0, 0.2399], ["C", 0.6667, 0.1667, 0.2399], ["C", 0.8333, 0.5, 0.2399], ["C", 0.0, 0.8333, 0.2399], ["C", 0.0, 0.3333, 0.2399], ["H", 0.1667, 0.6667, 0.2639], ["H", 0.3333, 0.0, 0.2639], ["H", 0.1667, 0.1667, 0.2639], ["H", 0.3333, 0.5, 0.2639], ["H", 0.5, 0.8333, 0.2639], ["H", 0.5, 0.3333, 0.2639], ["H", 0.6667, 0.6667, 0.2639], ["H", 0.8333, 0.0, 0.2639], ["H", 0.6667, 0.1667, 0.2639], ["H", 0.8333, 0.5, 0.2639], ["H", 0.0, 0.8333, 0.2639], ["H", 0.0, 0.3333, 0.2639], ["Tm", 0.2328, 0.8381, 0.8057], ["O", 0.3785, 0.4376, 0.7114], ["O", 0.6817, 0.0592, 0.758], ["Tm", 0.0577, 0.8759, 0.8669], ["Tm", 0.3832, 0.0257, 0.6822], ["Tm", 0.674, 0.9879, 0.6804], ["Tm", 0.8099, 0.767, 0.8084], ["O", 0.3568, 0.1629, 0.6484], ["O", 0.6938, 0.0198, 0.8443], ["O", 0.6799, 0.3297, 0.9632], ["O", 0.583, 0.5804, 0.8015], ["O", 0.3834, 0.832, 0.701], ["O", 0.898, 0.4787, 0.8534], ["O", 0.5362, 0.0608, 0.8924], ["O", 0.7737, 0.7234, 0.7593], ["O", 0.0087, 0.0072, 0.964], ["Tm", 0.0178, 0.8767, 0.6822], ["Tm", 0.4749, 0.8629, 0.8707], ["O", 0.0057, 0.5126, 0.9652], ["O", 0.3492, 0.6598, 0.9647], ["O", 0.5937, 0.3891, 0.8522], ["Tm", 0.8838, 0.3543, 0.933], ["O", 0.8115, 0.6552, 0.9639], ["Tm", 0.9727, 0.7017, 0.7498], ["O", 0.8222, 0.7376, 0.8563], ["Hf", 0.7487, 0.0939, 0.8019], ["Tm", 0.9557, 0.298, 0.683], ["O", 0.0021, 0.6774, 0.7027], ["Tm", 0.7904, 0.4993, 0.6816], ["O", 0.9905, 0.4916, 0.6532], ["Tm", 0.4499, 0.8821, 0.7469], ["O", 0.6472, 0.8617, 0.8999], ["O", 0.337, 0.1861, 0.9614], ["O", 0.217, 0.8421, 0.7569], ["Tm", 0.846, 0.0009, 0.877], ["O", 0.3788, 0.6173, 0.8559], ["Tm", 0.3862, 0.615, 0.8079], ["O", 0.1625, 0.2118, 0.7604], ["O", 0.232, 0.8225, 0.8556], ["Tm", 0.2208, 0.4167, 0.7416], ["O", 0.4589, 0.0853, 0.7307], ["O", 0.3382, 0.3039, 0.9039], ["Hf", 0.7783, 0.5533, 0.8789], ["O", 0.951, 0.2579, 0.8062], ["Tm", 0.2455, 0.0648, 0.7477], ["Tm", 0.1532, 0.5922, 0.8665], ["Tm", 0.2901, 0.2799, 0.6749], ["O", 0.5353, 0.3579, 0.7609], ["O", 0.0108, 0.0146, 0.6507], ["Tm", 0.5331, 0.3553, 0.9343], ["O", 0.6599, 0.8225, 0.6523], ["O", 0.1534, 0.3336, 0.9629], ["O", 0.5197, 0.0048, 0.6504], ["O", 0.8649, 0.4737, 0.7619], ["Tm", 0.6461, 0.019, 0.9333], ["O", 0.6813, 0.245, 0.8063], ["O", 0.8343, 0.1762, 0.8981], ["O", 0.9751, 0.6987, 0.8998], ["O", 0.8192, 0.1497, 0.6497], ["Tm", 0.6998, 0.2288, 0.8679], ["O", 0.1642, 0.5849, 0.8129], ["Tm", 0.4296, 0.4443, 0.8682], ["O", 0.2869, 0.0836, 0.7994], ["Tm", 0.491, 0.312, 0.8081], ["Tm", 0.9688, 0.8194, 0.9397], ["O", 0.6647, 0.3421, 0.6501], ["O", 0.1503, 0.8263, 0.9621], ["O", 0.3153, 0.3529, 0.8242], ["Tm", 0.6778, 0.265, 0.7465], ["Hf", 0.8258, 0.9422, 0.7414], ["O", 0.2251, 0.0775, 0.6995], ["O", 0.1828, 0.8471, 0.6541], ["O", 0.0763, 0.4894, 0.9075], ["Tm", 0.1811, 0.6585, 0.6815], ["Tm", 0.1163, 0.1726, 0.8075], ["O", 0.6342, 0.8241, 0.7188], ["O", 0.3446, 0.6525, 0.6525], ["O", 0.8242, 0.1669, 0.9624], ["O", 0.1215, 0.4707, 0.7089], ["O", 0.7239, 0.3739, 0.9052], ["Tm", 0.5152, 0.6733, 0.932], ["O", 0.6632, 0.5684, 0.7085], ["O", 0.8489, 0.6854, 0.6521], ["O", 0.4891, 0.9924, 0.9634], ["Tm", 0.9311, 0.4595, 0.8061], ["O", 0.658, 0.8416, 0.9619], ["O", 0.9888, 0.7282, 0.8017], ["Tm", 0.1908, 0.6674, 0.9388], ["O", 0.8783, 0.0893, 0.7081], ["O", 0.1469, 0.3261, 0.6515], ["Hf", 0.5743, 0.5557, 0.75], ["O", 0.8448, 0.9722, 0.7874], ["O", 0.3557, 0.7278, 0.9064], ["Tm", 0.5217, 0.6364, 0.6824], ["O", 0.4057, 0.6006, 0.7591], ["O", 0.6064, 0.5556, 0.9022], ["O", 0.4398, 0.8404, 0.7985], ["O", 0.4769, 0.4726, 0.6507], ["O", 0.5013, 0.5022, 0.9624], ["O", 0.9979, 0.9153, 0.7323], ["Tm", 0.1655, 0.1851, 0.9353], ["O", 0.9982, 0.0086, 0.8403], ["O", 0.7751, 0.3044, 0.7042], ["O", 0.0214, 0.9896, 0.903]]}, "definitions": "The barrier for holes is the channel's valence edge less the insulator's, and that for electrons is the insulator's conduction edge less the channel's. By our own rule, the glass's valence edge passes over one filled level for every 20 anions, which in oxides usually puts it 0.2 to 0.7 eV under the highest, and with nitrogen can put it further. Its conduction edge passes over up to as many empty levels that are spread over fewer than ten atoms.", "run_times": ["r²SCAN and HSE06 on the channel's crystal in our DFT code (8 atoms): 8 s on 16 vCPUs (Intel Xeon).", "melt, quench and vibrations of the glass with PET-MAD, 6 runs (102 atoms): 2,178 to 2,396 s each on 4 vCPUs (AMD EPYC).", "r²SCAN relaxation of the glass in our DFT code, 6 runs (102 atoms): 205 to 801 s each on 16 vCPUs (Intel Xeon).", "levels of the glass in our DFT code, once with HSE06 and twice with dielectric-dependent PBE0, 6 runs (102 atoms): 375 to 832 s each on 16 vCPUs (Intel Xeon).", "melt and quench of the insulator on the channel with PET-MAD, 10 runs (272 atoms): 679 to 2,833 s each on 16 vCPUs (AMD EPYC, Intel Xeon).", "r²SCAN relaxation of the stack in our DFT code, 10 runs (368 atoms): 274 to 863 s each on 16 vCPUs (Intel Xeon)."]}